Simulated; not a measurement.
{"formula": "LaN", "space_group": "F-43m", "property": "Bader charges", "method": {"name": "r²SCAN, with Bader's analysis of the density", "program": "our DFT code", "known_error": "In our tests on over 100 crystals, our DFT code's and VASP's mean charges of an element differed by 0.01 e in the median, and by about 0.3 e at most, in perchlorates, where our DFT code's match a calculation with all the electrons."}, "notes": ["A Bader charge is not an oxidation state: in a salt it's usually smaller, and in an alloy it also counts how the atoms share the space.", "Our own script averages the atoms' charges, and gives any maximum of the density on a bond between two like atoms of a non-metal or metalloid to those atoms.", "The remaining notes are on the crystal's structure and ground state.", "The gap in r²SCAN is typically 20 to 30% too narrow, by our tests."], "caution": "The crystal's structure or ground state is in some doubt; see the notes after the results.", "structure": {"cell": {"a": 5.605}, "sites": [["La", "4a", 0, 0, 0], ["N", "4c", 0.25, 0.25, 0.25]], "relaxed_in": "r²SCAN", "starting_structure": "a calculated one from the Open Quantum Materials Database"}, "values": {"mean_charges_e": {"La": 1.77, "N": -1.77}, "mean_basin_volumes_Å3": {"La": 23.8, "N": 20.2}}, "ground_state": {"method": "r²SCAN", "program": "our DFT code", "energy_above_hull_meV_per_atom": 93, "magnetic_order": "none"}, "notes_on_the_results": {"notes": ["The remaining notes are on the crystal's structure and ground state.", "The crystal lies 93 meV per atom above another structure of this formula, one from our own calculations in space group I4mm.", "Another structure of this formula, a measured one (COD 1537959) in space group Fm-3m, lies 81 meV per atom below the crystal."]}, "run_times": {"this_property": ["Our DFT code, r²SCAN single point with Bader charges (2 atoms, 1,024 k-points): 2 s on 4 vCPUs (AMD EPYC)."]}}